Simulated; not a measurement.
{"formula": "C2H6TeI2", "space_group": "C2/c", "property": "electric field gradients and quadrupole couplings", "method": {"name": "r²SCAN+rVV10", "program": "dft", "known_error": "In our tests on 74 crystals, 83 quadrupole couplings of various elements lay typically 10% from the measured ones, and within 25% four times in five, though small ones can be far off."}, "notes": ["The gradients are for atoms at rest. Vzz is the tensor's principal value of largest size. A coupling is the size of eQVzz/h, for the isotope's tabulated quadrupole moment Q (Stone, IAEA, INDC(NDS)-0833, 2021). A site's number counts its element's sites in the structure's order.", "Spin–orbit coupling is left out, which can move the gradients at and beside Te and I. In our tests it moved some heavy elements' by next to nothing, and Bi's in Bi₂Se₃ by over half.", "Our tests had no ²H. Where water or a CH₃, NH₃ or NH₄ group turns, a measured coupling is an average, and can be far smaller.", "The remaining notes are on the crystal's structure and ground state.", "With spin–orbit coupling a gap in r²SCAN+rVV10 is usually too narrow, so it needn't be nearer the real one than the gap without."], "caution": "Some of these results are doubtful; see the notes after them.", "values": {"sites": {"C": {"Vzz_1e21_V_per_m2": 2.67, "asymmetry": 0.02}, "H1": {"Vzz_1e21_V_per_m2": 2.84, "asymmetry": 0.02, "isotope": "2H", "quadrupole_coupling_size_MHz": 0.196, "highest_NQR_line_MHz": 0.148}, "H2": {"Vzz_1e21_V_per_m2": 2.78, "asymmetry": 0.02, "isotope": "2H", "quadrupole_coupling_size_MHz": 0.192, "highest_NQR_line_MHz": 0.145}, "H3": {"Vzz_1e21_V_per_m2": 2.78, "asymmetry": 0.02, "isotope": "2H", "quadrupole_coupling_size_MHz": 0.192, "highest_NQR_line_MHz": 0.145}, "Te": {"Vzz_1e21_V_per_m2": -44.1, "asymmetry": 0.85}, "I": {"Vzz_1e21_V_per_m2": 61.2, "asymmetry": 0.15, "Vzz_axis": "towards a neighbouring Te", "isotope": "127I", "quadrupole_coupling_size_MHz": 1017, "highest_NQR_line_MHz": 304}}}, "structure": {"cell": {"a": 7.226, "b": 15.321, "c": 7.258, "beta": 96.48}, "sites": [["C", "8f", 0.1607, 0.1774, 0.1183], ["H", "8f", 0.0749, 0.2007, -0.0044], ["H", "8f", 0.1971, 0.2295, 0.2175], ["H", "8f", 0.2161, 0.3569, 0.9176], ["Te", "4e", 0, 0.0841, 0.25], ["I", "8f", 0.2069, 0.4094, 0.4345]], "relaxed_in": "r²SCAN+rVV10", "starting_structure": "a measured one from the Crystallography Open Database"}, "ground_state": {"method": "r²SCAN+rVV10", "program": "dft", "energy_above_hull_meV_per_atom": 57, "magnetic_order": "none"}, "notes_on_the_results": {"notes": ["Among the atoms of I, Vzz lies along 2 different directions.", "By Löwdin's projections, I's p orbital along the axis of Vzz holds 1.49 electrons, and the two across it 1.94 each on average. These counts move charge from anions to cations, so they compare only between sites with like neighbours, and to about 0.03 electron. In our tests such counts followed large changes of a gradient, but not always those of about 10%.", "Where the asymmetry is near 1, Vzz's sign and axis say little.", "The remaining notes are on the crystal's structure and ground state.", "In our tests on crystals of molecules, so narrow a gap in r²SCAN+rVV10 was typically 25 to 40% narrower than HSE06's, which may itself be too narrow."]}, "run_times": {"this_property": ["r²SCAN+rVV10 single point with electric field gradients (22 atoms, 108 k-points): 12 s on 16 vCPUs (AMD EPYC).", "r²SCAN+rVV10 single point (22 atoms, 108 k-points): 17 s on 16 vCPUs (AMD EPYC).", "Together these used 7.7 vCPU-minutes."]}}